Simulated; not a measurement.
{"material": "amorphous In₃₆Sn₃₄Si₃₀ oxide", "nominal_atomic_percent": {"In": 12.77, "O": 64.54, "Si": 10.64, "Sn": 12.06}, "how_its_cells_were_made": "The learned potential PET-MAD-S 1.6 cooled 6 melts of about 100 atoms (starting temperature 3700 to 4200 K) at 81 to 93 K/ps, with its pressure corrected to DFT's, to 45% of their starting temperature, and then to 300 K in a few ps. VASP, in r²SCAN+rVV10 without spin, then relaxed each glass's atoms and volume at 0 K. Springs kept the hot anions from pairing. So fast a quench leaves more disorder than a real glass has, and the composition may really crystallise or unmix.", "cells": 6, "density": {"method": "The volume that VASP's r²SCAN+rVV10 gave after the learned potential's quench.", "known_error": "It was 4% from the measured density (root mean square) in 45 oxide glasses and dense films.", "g_per_cm3": 5.35}, "thermal_conductivity": {"method": "Calculated by the harmonic theory of Allen and Feldman, in r²SCAN+rVV10 without spin, by our plane-wave PAW DFT code. That relaxed each cell's atoms again at its volume, to 0.003 eV/Å, and found its force constants by perturbation theory, at 500 eV and Γ. They were interpolated to 4×4×4 wavevectors, with the long-ranged forces of the Born charges. A mode's diffusivity sums its couplings to the others by the heat flux, and we gave that sum's delta function a Gaussian's standard deviation of 1.1 to 1.2 meV, which is four spacings of the lower half of the modes. The modes have Bose–Einstein statistics, and the structure is frozen at every temperature. Anharmonicity, the long free paths of sound waves, any electrons' heat and a film's interfaces are left out.", "known_error": "It usually reads low, and it failed its check on films. For about 55 bulk oxide glasses at room temperature, it gave a median 0.8 of the measured value, and 0.65 to 1.1 for eight in ten. About a quarter of those were measured as diffusivities, which we multiplied by our own heat capacities. For 19 oxide and nitride films the median was 0.8 too, but that range was 0.5 to 1.6, and it predicted the changes between one laboratory's films no better than assuming none. In–Zn and In–Ga–Zn oxides read 0.45 to 0.75, and no oxide of Hf or Zr could be checked. Other temperatures are nearly unchecked, and the cold values can be much lower still, as Si₃N₄'s was at 100 K.", "numerical_tests": "In tests on three to fourteen oxide cells each, other k-points, a higher cutoff or HSE06 moved the value at 300 K by under 2%. Twice the atoms moved Al₂O₃'s by 2%, and SiO₂'s by −1 ± 8%. VASP's force constants, with our own sum, agreed within 3% in two cells.", "at_300_k_w_per_m_k": 0.647, "its_standard_error_over_the_cells": 0.02, "by_cell_at_300_k_w_per_m_k": {"1": 0.71, "2": 0.668, "3": 0.606, "4": 0.641, "5": 0.657, "6": 0.601}, "thermal_diffusivity_at_300_k_mm2_per_s": 0.287, "by_temperature_w_per_m_k": {"100 K": 0.374, "150 K": 0.485, "200 K": 0.559, "250 K": 0.611, "300 K": 0.647, "400 K": 0.693, "500 K": 0.72, "600 K": 0.736}}, "minimum_thermal_conductivity": {"method": "Cahill and Pohl's formula, for comparison, with the speeds of sound from Voigt's averages of VASP's r²SCAN+rVV10 elastic constants. For those a learned potential proposed how the ions follow a strain.", "known_error": "For about 75 oxides and nitrides, the value at 300 K was a median 1.0 times the measured one, and 0.7 to 1.6 for eight in ten. Such cells' Young's moduli average about a fifth under the measured ones, so the speeds are probably a tenth low.", "longitudinal_and_transverse_speeds_km_per_s": [5.03, 2.64], "at_300_k_w_per_m_k": 0.92, "at_high_temperature_w_per_m_k": 1.0}, "thermodynamics": {"method": "Our harmonic sums over the same r²SCAN+rVV10 modes of our DFT code, at constant volume.", "known_error": "They weren't checked against measurements. They leave out anharmonicity, expansion, the glass transition and the configurational entropy.", "heat_capacity_j_per_g_k": {"100 K": 0.178, "150 K": 0.262, "200 K": 0.329, "250 K": 0.381, "300 K": 0.421, "400 K": 0.476, "500 K": 0.509, "600 K": 0.531}, "vibrational_entropy_at_300_k_j_per_k_and_mole_of_atoms": 18.9, "zero_point_energy_mev_per_atom": 77.2}, "vibrations": {"method": "Our sums over the same harmonic r²SCAN+rVV10 modes and Allen–Feldman diffusivities of our DFT code, with the cells pooled. A participation ratio is 1 where all atoms share a mode's energy equally.", "known_error": "They weren't checked against measurements. In four cells of various glasses, VASP's wavenumbers agreed within about 5 cm⁻¹ (root mean square). So small a cell describes the lowest band poorly, and overstates a localised mode's participation ratio.", "columns": ["per cent of the modes", "their mean diffusivity in mm²/s", "per cent of the conductivity at 300 K", "their mean participation ratio at Γ", "per cent of the infrared intensity at Γ, by the Born charges of every cell"], "by_wavenumber_per_cm": {"0 to 100": [9.2, 0.555, 24.8, 0.24, 1.1], "100 to 200": [18.4, 0.388, 33.4, 0.34, 4.7], "200 to 300": [15.3, 0.258, 17.3, 0.37, 9.3], "300 to 400": [11.2, 0.174, 7.6, 0.3, 9.0], "400 to 500": [11.5, 0.189, 7.2, 0.28, 13.7], "500 to 600": [10.9, 0.189, 5.8, 0.24, 14.8], "600 to 700": [7.2, 0.128, 2.2, 0.15, 8.7], "700 to 800": [4.2, 0.059, 0.5, 0.08, 4.7], "800 to 900": [4.0, 0.069, 0.4, 0.07, 9.2], "900 to 1000": [4.3, 0.106, 0.5, 0.08, 11.5], "1000 to 1100": [2.7, 0.092, 0.2, 0.06, 8.3], "1100 to 1200": [0.9, 0.102, 0.1, 0.03, 3.6], "1200 to 1300": [0.3, 0.034, 0.0, 0.02, 1.3]}}, "dielectric_response": {"method": "Perturbation theory in r²SCAN+rVV10 by our DFT code, on a shifted 2×2×2 mesh, with the ions' part from the harmonic modes at Γ. One soft mode can dominate that part in a cell, so these are medians over every cell.", "known_error": "These weren't themselves checked against measurements. In 356 oxide cells both constants were a median 2% above those of a method in VASP, whose static constant erred by about 25% against measured oxides. That one was 1.6 to 1.8 times too high for five of nine films with much La or Zr, and only 0.4 to 0.6 of the four highest measured constants, those of Nb₂O₅, SrTa₂O₆, LaLuO₃ and a bismuth borate.", "electronic_dielectric_constant": 3.56, "static_dielectric_constant": 11.2, "mean_born_charges_e": {"In": 3.28, "O": -1.92, "Si": 3.32, "Sn": 3.92}}, "run_times": ["r²SCAN+rVV10 relaxation, perturbation theory with a field and Allen–Feldman sums in our DFT code, 6 runs (96 to 104 atoms): 446 to 658 s each on 16 vCPUs (AMD EPYC)."]}